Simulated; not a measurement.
{"step": "cyclo[C(CH2CH3)(SiH3)CHCHCHCH]* → (EtCp)* + SiH3*", "abbreviations": {"EtCp": "ethylcyclopentadienyl, C7H9"}, "face": "δ-Ni₂Si(100)", "about": "Part of a network of reactions for the thermal atomic layer deposition of Ni2Si on itself. The slab was cut from the crystal at rev-vdW-DF2's lattice (a = 5.016, b = 3.715, c = 7.040 Å), and is 6.9 Å thick, with its lowest 44% of atoms held and Ni outermost. In rev-vdW-DF2 it had the lowest surface energy, by only 1 to 3%, of 57 endings of 9 low-index faces that aren't polar, each in its smallest cell, at chemical potentials midway between those of the film's equilibria with its two neighbouring solids. In rev-vdW-DF2's tests of this slab with Cl, CO and an adatom, a finer k-mesh than the energies' moved an energy of adsorption by up to 0.007 eV (0.5%), a wider cell (where the site was the same) by 0.009 eV (0.7%), and more held layers by 0.07 eV (5.0%), where the percentages are of those energies' mean size. The film is taken to be this form of the crystal, though it may grow in another, or be amorphous.", "method": "Plane-wave PAW DFT in our DFT code. rev-vdW-DF2 made the structures and vibrations, from starts that learned potentials proposed, and r²SCAN+rVV10, optB88-vdW and RPBE are single points on those structures. optB88-vdW is close kin to rev-vdW-DF2, so their agreement shows little, and RPBE has no dispersion, so it binds large fragments too weakly. A star marks what is adsorbed. Each fragment is alone in its cell on a clean face, where a film that grows is crowded and rough. Energies are electronic, with no zero-point energy unless they say so. The slab is Ni48Si24, with its lowest 32 atoms held, in a cell of 1.05 nm² by 25 Å, with a dipole correction. Its k-mesh is 2×2 shifted for structures and 3×3 for energies, which are extrapolated from a Gaussian smearing of 0.2 eV. Each energy had a search for lower electronic states. rev-vdW-DF2's also tested for a magnet, and the other methods have spin only where it found one. Wavenumbers are with the slab held still, so by the reduced mass the stretch of a bond to one of its atoms is too low, by up to about half where that atom is much the lighter. Reactants and products are each at their lowest found, and apart, from runs that aren't among those timed here. For a metal complex that any cycle doses, a whole silane, H2, O2, O3 and N2O, that is only among the forms in which it lands from the gas. Free molecules and solids were relaxed in rev-vdW-DF2 too, in cells and meshes of their own, and each method has one cutoff for them and the slab. Atoms count as bonded within 1.22 times the sum of their covalent radii plus 0.1 Å, and hollows of different stacking aren't told apart.", "search": "The learned potential PET-MAD began 18 scans and 40 guesses with the bonds half made, and refined the lowest, which it also tried at 24 other places. Another learned potential climbed from 32 copies of the lowest tops. DFT tried 2 of the lowest paths, and a lower one may exist. Moves between sites and conformers are taken to be faster than the step. One calculator jumped between all these structures, which is the likely cause of any warning on its trajectory's energy.", "known_errors": ["Against 15 barriers of small molecules on Ru, Rh, Ir and NiAl, derived from measurements (three are those of functionals that match molecular beams, one of them RPBE), the mean absolute error was 0.41 eV (46% of the mean size) in rev-vdW-DF2, 0.50 (55%) in r²SCAN+rVV10, 0.35 (39%) in optB88-vdW and 0.16 (18%) in RPBE. On average rev-vdW-DF2 put the 7 from the gas 0.56 eV (77%) too low, the 5 splittings on the surface 0.29 eV (31%) too low and the 3 recombinations 0.28 eV (22%) too high. In rev-vdW-DF2, 29 differences between them of over 0.2 eV (0.87 on average) were 58% off, and 86% had the right sign. So rev-vdW-DF2 missed our pass mark (0.2 eV and 25%, with differences under 50% off and 85% right in sign). RPBE met it. Trends between faces are barely tested. No measured case had a halogen, a precursor or a large ligand, or was on Mo or a silicide.", "A random 162 steps were searched again on PET-MAD alone, about three times as hard and from another seed. In rev-vdW-DF2 its top was over 0.1 eV lower (about 14% of a typical barrier) in 24, and that much higher in 11. Only 10 of the lower ones were converged saddles that lead to the products, and those were at most 0.5 eV lower.", "As a test of the program alone, VASP made r²SCAN+rVV10 single points on the same structures for 1099 steps of smaller fragments without spin. Its barriers differed from our DFT code's by a mean 0.004 eV (0.6% of their mean size), and by at most 0.03."], "outcome": "The top is a saddle that was converged on DFT's forces, with a negative curvature along its mode. DFT relaxations from its two sides gave the structures before and after it. Those could stop at 0.05 eV/Å, so either may be a shelf and no true minimum.", "top_above_the_reactants_eV": {"rev-vdW-DF2": 1.23, "r²SCAN+rVV10": 1.23, "optB88-vdW": 1.32, "RPBE": 1.25, "range": "0.09 eV, 7% of their mean size (0.09 eV without RPBE)"}, "top_above_the_free_molecule_eV": {"rev-vdW-DF2": -1.85, "r²SCAN+rVV10": -2.26, "optB88-vdW": -1.55, "RPBE": -0.19, "range": "2.07 eV, 142% of their mean size (0.71 eV without RPBE)", "signs": "agree"}, "reaction_energy_eV": {"rev-vdW-DF2": -0.63, "r²SCAN+rVV10": -0.77, "optB88-vdW": -0.55, "RPBE": -0.56, "range": "0.22 eV, 35% of their mean size (0.22 eV without RPBE)", "signs": "agree"}, "rates": {"about": "By transition-state theory, at kT/h over the highest in free energy of the top and the two sides, with no tunnelling, diffusion or count of equivalent paths. Where two fragments meet, a constant is per site, and is to be multiplied by both coverages. The adsorbate's atoms vibrate harmonically on a rigid slab, with imaginary modes and those under 50 cm⁻¹ raised to that, which understates the entropy of what is loosely bound.", "°C": [200, 300, 400], "forward": {"rev-vdW-DF2_zero_point_change_to_the_top_eV": -0.1, "rev-vdW-DF2_prefactor_over_the_top_at_300_°C_per_s": "7.2e+13", "log10_rate_constant_per_s": {"rev-vdW-DF2": [1.6, 3.9, 5.4], "r²SCAN+rVV10": [1.6, 3.9, 5.4], "optB88-vdW": [0.7, 3.1, 4.8], "RPBE": [1.4, 3.7, 5.3], "range": [0.9, 0.8, 0.6], "range_without_RPBE": [0.9, 0.8, 0.6]}}, "backward": {"rev-vdW-DF2_zero_point_change_to_the_top_eV": -0.07, "rev-vdW-DF2_prefactor_over_the_top_at_300_°C_per_s": "1.2e+13", "log10_rate_constant_per_s": {"rev-vdW-DF2": [-6.1, -2.7, -0.3], "r²SCAN+rVV10": [-7.6, -3.9, -1.3], "optB88-vdW": [-6.2, -2.8, -0.4], "RPBE": [-5.6, -2.3, 0.1], "range": [2.0, 1.6, 1.4], "range_without_RPBE": [1.5, 1.2, 1.0]}}, "from_the_gas": {"about": "Of an ideal gas that is trapped at every collision, and then either leaves or takes this step, on 15 sites a nm².", "collisions_per_site_and_s_at_10_Pa": [7200.0, 6600.0, 6100.0], "log10_chance_per_collision": {"rev-vdW-DF2": [0.0, 0.0, 0.0], "r²SCAN+rVV10": [0.0, 0.0, 0.0], "optB88-vdW": [0.0, 0.0, 0.0], "RPBE": [-3.2, -3.6, -3.8], "range": [3.2, 3.6, 3.8], "range_without_RPBE": [0.0, 0.0, 0.0]}}}, "in_rev-vdW-DF2": {"apart": {"cyclo[C(CH2CH3)(SiH3)CHCHCHCH]*": "Si to 2 Ni; H to 1 Ni (×2); C to 1 Ni (×4)", "(EtCp)*": "C to 1 Ni (×4)", "SiH3*": "Si to 3 Ni; H to 1 Ni (×2)"}, "along_the_path": {"before": {"eV_against_the_top_on_the_structures_mesh": -0.91, "parting_C8–Si9_Å": 1.92, "bonded": "Si to 2 Ni and 1 Si; H to 1 Ni (×2); C to 1 Ni (×4)"}, "top": {"eV_against_the_top_on_the_structures_mesh": 0.0, "parting_C8–Si9_Å": 2.68, "bonded": "Si to 3 Ni and 1 Si; H to 1 Ni (×2); C to 1 Ni (×4)"}, "after": {"eV_against_the_top_on_the_structures_mesh": -0.51, "parting_C8–Si9_Å": 3.69, "bonded": "Si to 3 Ni and 3 Si; H to 1 Ni (×2); C to 1 Ni (×4)"}}, "at_the_top": {"bonds_to_the_slab_Å": {"Si9–Ni(s)": [2.22, 2.22, 2.6], "Si9–Si(s)": [2.64], "H10–Ni(s)": [1.52], "H12–Ni(s)": [1.52], "C13–Ni(s)": [2.21], "C15–Ni(s)": [2.1], "C17–Ni(s)": [2.1], "C19–Ni(s)": [2.21]}, "own_bonds_Å": {"C1–C5": 1.54, "C5–C8": 1.51, "Si9–H10": 1.89, "Si9–H11": 1.49, "Si9–H12": 1.89, "C8–C13": 1.44, "C13–C15": 1.42, "C15–C17": 1.49, "C8–C19": 1.44, "C17–C19": 1.42}, "bader_charge_e": 0.01, "bader_charges_e": {"C1": 0.03, "C5": 0.06, "C8": -0.11, "Si9": 1.43, "C13": -0.11, "C15": -0.12, "C17": -0.12, "C19": -0.11}, "work_function_eV": {"clean": 4.95, "with_it": 4.12}, "d_band_centre_of_the_bonded_atoms_when_clean_eV": -1.52, "largest_move_of_a_slab_atom_Å": 0.43, "wavenumbers_cm-1": "269i 30 66 118 121 139 142 213 242 247 280 300 340 350 355 417 507 517 582 593 606 652 737 766 767 778 785 810 855 881 938 950 998 1029 1030 1033 1176 1194 1248 1282 1300 1312 1353 1372 1390 1423 1440 1451 1759 1762 2115 2917 2942 2958 3012 3018 3072 3080 3089 3094", "structure_Å": "C1 0.00 0.00 4.99; H2 0.53 0.56 5.78; H3 -1.08 0.15 5.13; H4 0.21 -1.07 5.13; C5 0.45 0.47 3.60; H6 1.54 0.33 3.51; H7 0.25 1.55 3.50; C8 -0.27 -0.29 2.51; Si9 1.11 1.16 0.73; H10 -0.44 2.19 1.09; H11 1.90 1.99 1.70; H12 2.22 -0.33 1.09; C13 0.02 -1.68 2.22; H14 0.92 -2.19 2.56; C15 -1.17 -2.33 1.77; H16 -1.39 -3.38 1.96; C17 -2.25 -1.30 1.77; H18 -3.29 -1.58 1.96; C19 -1.67 -0.08 2.21; H20 -2.23 0.79 2.56; Ni(s) 1.43 1.49 -1.83; Si(s) -0.22 -0.24 -1.06; Ni(s) 2.04 -0.50 -0.41; Ni(s) -0.60 2.00 -0.41; Ni(s) 0.12 -2.32 0.11; Ni(s) -2.31 -0.02 0.11"}}, "doubts": ["Some of these results are doubtful; see the notes after them."], "notes_on_the_results": {"doubts": ["On PET-MAD the molecule broke as it landed in 15 of 112 tries, so it probably also has a faster way to split than this one."]}, "run_times": ["a search for a fragment's poses with the learned potential PET-MAD (92 atoms): 1,650 s on 16 vCPUs (Intel Xeon).", "a search for a step's saddles with the learned potential PET-MAD (92 atoms): 638 s on 16 vCPUs (AMD EPYC).", "rev-vdW-DF2 search for a saddle and its ends in our DFT code, with the learned potential PET-MAD choosing the steps (92 atoms): 2,095 s on 16 vCPUs (Intel Xeon).", "rev-vdW-DF2 relaxation of a slab in our DFT code (72 atoms): 23 s on 16 vCPUs (AMD EPYC).", "rev-vdW-DF2 single point on a slab in our DFT code, with a search for lower electronic states, 3 runs (72 to 92 atoms): 17 to 855 s each on 16 vCPUs (AMD EPYC, Intel Xeon).", "r²SCAN+rVV10 single point on a slab in our DFT code, with a search for lower electronic states, 2 runs (72 to 92 atoms): 100 to 193 s each on 16 vCPUs (AMD EPYC).", "optB88-vdW single point on a slab in our DFT code, with a search for lower electronic states, 2 runs (72 to 92 atoms): 37 to 96 s each on 16 vCPUs (AMD EPYC, Intel Xeon).", "RPBE single point on a slab in our DFT code, with a search for lower electronic states, 2 runs (72 to 92 atoms): 30 to 39 s each on 16 vCPUs (AMD EPYC).", "searches for saddles and their ends with a learned potential, and not DFT (92 atoms): 33 s on one shared H100.", "rev-vdW-DF2 force constants of an adsorbate by finite differences in our DFT code, 4 runs (92 atoms): 431 to 1,344 s each on 16 vCPUs (AMD EPYC, Intel Xeon)."]}